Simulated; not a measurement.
{"formula": "Zn4SeS3", "space_group": "R3m", "property": "point defect", "of": {"defect": "S on Se's site"}, "method": {"name": "HSE06 supercell at one k-point, with the atoms held where r²SCAN left them after a search in PBEsol, and corrected for its size", "program": "VASP 6.6.1, with our DFT code for the band gap and the permittivities, and pydefect 0.10.1 for the correction", "known_error": "This sort of defect wasn't checked systematically, but donors' levels deeper than 0.1 eV were 0.3 eV from measured ones on average, and anion vacancies' 0.5 eV."}, "notes": ["An electron that might trap itself beside it wasn't sought. Only the nearest neighbours are listed, so longer bonds may be left out.", "The remaining notes are on the crystal's structure and ground state.", "The gap in r²SCAN is typically 20 to 30% too narrow, by our tests."], "caution": "Some of these results are doubtful; see the notes after them.", "structure": {"cell": {"a": 3.859, "c": 37.837}, "sites": [["Zn", "3a", 0, 0, 0], ["Zn", "3a", 0, 0, 0.2445], ["Zn", "3a", 0, 0, 0.4963], ["Zn", "3a", 0, 0, 0.748], ["Se", "3a", 0, 0, 0.3092], ["S", "3a", 0, 0, 0.0615], ["S", "3a", 0, 0, 0.558], ["S", "3a", 0, 0, 0.8097]], "relaxed_in": "r²SCAN", "starting_structure": "a calculated one from the Alexandria database"}, "values": {"host_band_gap_eV": 2.72, "stable_charges": [0], "transition_levels": []}, "ground_state": {"method": "r²SCAN", "program": "our DFT code", "energy_above_hull_meV_per_atom": 10, "magnetic_order": "none"}, "notes_on_the_results": {"notes": ["Charges from +2 to −2 were calculated, in a supercell of 56 atoms whose images lie 10.2 Å apart. There, at one mean-value k-point, away from Γ, VASP relaxed 13 defect structures with PBEsol, and then, with r²SCAN, the best at each charge that the defect held. A relaxation stops, often at its first step in the second functional, once it is predicted to gain under 4 meV more in the first or 8 meV in the second, and that gain is counted. One that runs out of steps may have up to 50 meV left. The size correction (after Kumagai and Oba) uses a static permittivity of 8.8.", "VASP then ran HSE06 on two of the defect's structures and on the perfect cell, with the atoms held. Those are the states that were stable in r²SCAN or might become so, and the hybrid hasn't tested any other charge. The valence-band top is the perfect cell's highest level, moved by r²SCAN's step from its k-point to the true top, and the gap of 2.7 eV is HSE06's by our DFT code.", "The defect is neutral at every Fermi level, with no level found in the gap. No positive state was found to be stable in the gap (though the crossing (+1/0) lies only 0.30 eV inside the valence band). No negative state was found to be stable in the gap.", "Counting from the valence-band top, the study from r²SCAN's energies, in the same gap, has no level in the gap.", "At a charge of 0, it has 4 Zn at 2.31 to 2.36 Å, where Se had 4 Zn at 2.41 to 2.45 Å.", "HSE06 often makes so wide a gap too narrow, by a few tenths of an eV or, in the widest, by over 2 eV, so levels may lie further from one edge or both than is given, and one just inside the true gap may be missed."]}, "run_times": {"this_property": ["Our DFT code, r²SCAN single point (8 atoms, 100 k-points): 6 s on 4 vCPUs (AMD EPYC).", "Our DFT code, HSE06 single point (8 atoms, 100 k-points): 10 min on 16 vCPUs (AMD EPYC).", "Our DFT code, r²SCAN single point with band energies (8 atoms, 128 k-points, bands at 4 k-points): 7 s on 4 vCPUs (Intel Xeon 6975P-C).", "Our DFT code, r²SCAN DFPT Γ-point phonons, permittivity and Born charges with their ground state (8 atoms, 98 k-points, 392-point k-mesh for the density and further k-points of its own for the field's response): 34 s on 16 vCPUs (AMD EPYC).", "pydefect, finite-size charge corrections, 15 runs: 2 to 3 s each on 4 vCPUs, summing to 38 s.", "Its runs, timed or not, include those on the perfect crystal, and the semilocal search for the defect's structures."]}}